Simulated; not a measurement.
{"formula": "GdGaO3", "space_group": "Pnma", "property": "shifts of the vibrations at Γ with pressure", "method": {"name": "harmonic modes at Γ, from force constants by displacements in r²SCAN, in cells with 2% less and more volume, with the shape and atoms relaxed, in the same magnetic order", "program": "The DFT code, with our own scripts for the modes and their slopes", "known_error": "We haven't tested a magnet's slopes against measurement, but in 14 insulators without moments, half of 62 measured slopes, all under 10 cm⁻¹ per GPa, were met within 0.4."}, "notes": ["A Grüneisen parameter is −d ln ν/d ln V, and a slope is that times the frequency over the bulk modulus, both at zero pressure and 0 K.", "In our tests, two codes' Grüneisen parameters differed by up to 0.15 for lines above 170 cm⁻¹, and mostly by up to 0.4 for those from 90 to 150, and none under 90 was compared. For a line near 90 cm⁻¹ that pressure softens fast, they were −5.9 and −4.4.", "Polar modes are taken at their transverse frequencies.", "The remaining notes are on the crystal's structure and ground state.", "The gap in r²SCAN is typically 20 to 30% too narrow, by our tests.", "r²SCAN can choose the wrong magnetic order, or give one to a crystal that really has none."], "caution": "The crystal's structure or ground state is in some doubt; see the notes after the results.", "values": {"highest_mode_slope_cm-1_per_GPa": 6.1, "highest_mode_gruneisen_parameter": 1.76, "least_gruneisen_parameter_of_modes_from_50_cm-1": 0.42, "modes": [{"frequency_cm-1": 90, "symmetry": "Au", "allowed_in": "neither Raman nor infrared", "gruneisen_parameter": 2.1, "slope_cm-1_per_GPa": 1.0, "kinetic_energy_and_motion": "Gd 86%"}, {"frequency_cm-1": 108, "symmetry": "Ag", "allowed_in": "Raman", "gruneisen_parameter": 0.8, "slope_cm-1_per_GPa": 0.5, "kinetic_energy_and_motion": "Gd 97%"}, {"frequency_cm-1": 110, "symmetry": "B3u", "allowed_in": "infrared", "gruneisen_parameter": 2.0, "slope_cm-1_per_GPa": 1.1, "kinetic_energy_and_motion": "Gd 77%, Ga 20%"}, {"frequency_cm-1": 110, "symmetry": "B2g", "allowed_in": "Raman", "gruneisen_parameter": 1.3, "slope_cm-1_per_GPa": 0.7, "kinetic_energy_and_motion": "Gd 98%"}, {"frequency_cm-1": 117, "symmetry": "B1u", "allowed_in": "infrared", "gruneisen_parameter": 1.6, "slope_cm-1_per_GPa": 1.0, "kinetic_energy_and_motion": "Gd 76%, Ga 21%"}, {"frequency_cm-1": 135, "symmetry": "B3g", "allowed_in": "Raman", "gruneisen_parameter": 2.3, "slope_cm-1_per_GPa": 1.6, "kinetic_energy_and_motion": "Gd 98%"}, {"frequency_cm-1": 143, "symmetry": "Ag", "allowed_in": "Raman", "gruneisen_parameter": 1.7, "slope_cm-1_per_GPa": 1.2, "kinetic_energy_and_motion": "Gd 92%"}, {"frequency_cm-1": 158, "symmetry": "B2g", "allowed_in": "Raman", "gruneisen_parameter": 1.2, "slope_cm-1_per_GPa": 1.0, "kinetic_energy_and_motion": "Gd 99%"}, {"frequency_cm-1": 160, "symmetry": "B1g", "allowed_in": "Raman", "gruneisen_parameter": 1.9, "slope_cm-1_per_GPa": 1.6, "kinetic_energy_and_motion": "Gd 91%"}, {"frequency_cm-1": 161, "symmetry": "B2u", "allowed_in": "infrared", "gruneisen_parameter": 1.5, "slope_cm-1_per_GPa": 1.2, "kinetic_energy_and_motion": "Ga 75%, Gd 18%"}, {"frequency_cm-1": 164, "symmetry": "Au", "allowed_in": "neither Raman nor infrared", "gruneisen_parameter": 1.3, "slope_cm-1_per_GPa": 1.1, "kinetic_energy_and_motion": "Ga 70%, O 20%"}, {"frequency_cm-1": 170, "symmetry": "B2u", "allowed_in": "infrared", "gruneisen_parameter": 2.12, "slope_cm-1_per_GPa": 1.8, "kinetic_energy_and_motion": "Ga 41%, O 38%, Gd 21%"}, {"frequency_cm-1": 172, "symmetry": "B1u", "allowed_in": "infrared", "gruneisen_parameter": 1.85, "slope_cm-1_per_GPa": 1.6, "kinetic_energy_and_motion": "Gd 40%, Ga 39%, O 21%"}, {"frequency_cm-1": 183, "symmetry": "B3u", "allowed_in": "infrared", "gruneisen_parameter": 1.4, "slope_cm-1_per_GPa": 1.3, "kinetic_energy_and_motion": "Ga 53%, Gd 38%"}, {"frequency_cm-1": 192, "symmetry": "Au", "allowed_in": "neither Raman nor infrared", "gruneisen_parameter": 1.34, "slope_cm-1_per_GPa": 1.3, "kinetic_energy_and_motion": "Ga 95%"}, {"frequency_cm-1": 240, "symmetry": "B3u", "allowed_in": "infrared", "gruneisen_parameter": 2.24, "slope_cm-1_per_GPa": 2.7, "kinetic_energy_and_motion": "Ga 66%, O 32%"}, {"frequency_cm-1": 244, "symmetry": "B1g", "allowed_in": "Raman", "gruneisen_parameter": 1.09, "slope_cm-1_per_GPa": 1.4, "kinetic_energy_and_motion": "O 97%"}, {"frequency_cm-1": 247, "symmetry": "B1u", "allowed_in": "infrared", "gruneisen_parameter": 2.43, "slope_cm-1_per_GPa": 3.1, "kinetic_energy_and_motion": "Ga 76%, O 17%"}, {"frequency_cm-1": 253, "symmetry": "Ag", "allowed_in": "Raman", "gruneisen_parameter": 1.12, "slope_cm-1_per_GPa": 1.4, "kinetic_energy_and_motion": "O 91%"}, {"frequency_cm-1": 254, "symmetry": "Au", "allowed_in": "neither Raman nor infrared", "gruneisen_parameter": 2.03, "slope_cm-1_per_GPa": 2.6, "kinetic_energy_and_motion": "O 57%, Ga 43%"}, {"frequency_cm-1": 264, "symmetry": "B2u", "allowed_in": "infrared", "gruneisen_parameter": 2.0, "slope_cm-1_per_GPa": 2.7, "kinetic_energy_and_motion": "Ga 70%, O 30%"}, {"frequency_cm-1": 282, "symmetry": "B1u", "allowed_in": "infrared", "gruneisen_parameter": 1.37, "slope_cm-1_per_GPa": 2.0, "kinetic_energy_and_motion": "O 56%, Ga 40%"}, {"frequency_cm-1": 284, "symmetry": "B2g", "allowed_in": "Raman", "gruneisen_parameter": 0.42, "slope_cm-1_per_GPa": 0.6, "kinetic_energy_and_motion": "O 99%"}, {"frequency_cm-1": 288, "symmetry": "B3u", "allowed_in": "infrared", "gruneisen_parameter": 1.63, "slope_cm-1_per_GPa": 2.4, "kinetic_energy_and_motion": "Ga 62%, Gd 19%, O 18%"}, {"frequency_cm-1": 290, "symmetry": "B2u", "allowed_in": "infrared", "gruneisen_parameter": 1.17, "slope_cm-1_per_GPa": 1.7, "kinetic_energy_and_motion": "Ga 72%, O 26%"}, {"frequency_cm-1": 293, "symmetry": "Au", "allowed_in": "neither Raman nor infrared", "gruneisen_parameter": 1.15, "slope_cm-1_per_GPa": 1.7, "kinetic_energy_and_motion": "Ga 71%, O 27%"}, {"frequency_cm-1": 301, "symmetry": "B3u", "allowed_in": "infrared", "gruneisen_parameter": 2.01, "slope_cm-1_per_GPa": 3.1, "kinetic_energy_and_motion": "O 62%, Ga 37%; stretches Ga–O"}, {"frequency_cm-1": 315, "symmetry": "B1u", "allowed_in": "infrared", "gruneisen_parameter": 1.22, "slope_cm-1_per_GPa": 2.0, "kinetic_energy_and_motion": "Ga 76%"}, {"frequency_cm-1": 319, "symmetry": "Ag", "allowed_in": "Raman", "gruneisen_parameter": 1.03, "slope_cm-1_per_GPa": 1.7, "kinetic_energy_and_motion": "O 100%"}, {"frequency_cm-1": 332, "symmetry": "B3g", "allowed_in": "Raman", "gruneisen_parameter": 1.35, "slope_cm-1_per_GPa": 2.3, "kinetic_energy_and_motion": "O 98%"}, {"frequency_cm-1": 339, "symmetry": "B3u", "allowed_in": "infrared", "gruneisen_parameter": 0.84, "slope_cm-1_per_GPa": 1.4, "kinetic_energy_and_motion": "O 83%"}, {"frequency_cm-1": 345, "symmetry": "B1g", "allowed_in": "Raman", "gruneisen_parameter": 2.44, "slope_cm-1_per_GPa": 4.3, "kinetic_energy_and_motion": "O 97%; stretches Ga–O"}, {"frequency_cm-1": 357, "symmetry": "B1u", "allowed_in": "infrared", "gruneisen_parameter": 1.14, "slope_cm-1_per_GPa": 2.1, "kinetic_energy_and_motion": "O 91%"}, {"frequency_cm-1": 358, "symmetry": "B2u", "allowed_in": "infrared", "gruneisen_parameter": 2.53, "slope_cm-1_per_GPa": 4.6, "kinetic_energy_and_motion": "O 87%; stretches Ga–O"}, {"frequency_cm-1": 367, "symmetry": "B2g", "allowed_in": "Raman", "gruneisen_parameter": 1.33, "slope_cm-1_per_GPa": 2.5, "kinetic_energy_and_motion": "O 99%"}, {"frequency_cm-1": 374, "symmetry": "Au", "allowed_in": "neither Raman nor infrared", "gruneisen_parameter": 1.63, "slope_cm-1_per_GPa": 3.1, "kinetic_energy_and_motion": "O 92%"}, {"frequency_cm-1": 382, "symmetry": "Ag", "allowed_in": "Raman", "gruneisen_parameter": 2.22, "slope_cm-1_per_GPa": 4.3, "kinetic_energy_and_motion": "O 98%; stretches Ga–O"}, {"frequency_cm-1": 394, "symmetry": "B1g", "allowed_in": "Raman", "gruneisen_parameter": 3.1, "slope_cm-1_per_GPa": 6.2, "kinetic_energy_and_motion": "O 99%; stretches Ga–O"}, {"frequency_cm-1": 395, "symmetry": "B3g", "allowed_in": "Raman", "gruneisen_parameter": 3.47, "slope_cm-1_per_GPa": 7.0, "kinetic_energy_and_motion": "O 100%; stretches Ga–O"}, {"frequency_cm-1": 397, "symmetry": "B1u", "allowed_in": "infrared", "gruneisen_parameter": 1.2, "slope_cm-1_per_GPa": 2.4, "kinetic_energy_and_motion": "O 88%"}, {"frequency_cm-1": 400, "symmetry": "Ag", "allowed_in": "Raman", "gruneisen_parameter": 1.99, "slope_cm-1_per_GPa": 4.0, "kinetic_energy_and_motion": "O 100%; stretches Ga–O"}, {"frequency_cm-1": 440, "symmetry": "B3u", "allowed_in": "infrared", "gruneisen_parameter": 1.22, "slope_cm-1_per_GPa": 2.7, "kinetic_energy_and_motion": "O 90%"}, {"frequency_cm-1": 476, "symmetry": "B3g", "allowed_in": "Raman", "gruneisen_parameter": 1.13, "slope_cm-1_per_GPa": 2.7, "kinetic_energy_and_motion": "O 100%"}, {"frequency_cm-1": 482, "symmetry": "B2g", "allowed_in": "Raman", "gruneisen_parameter": 0.9, "slope_cm-1_per_GPa": 2.2, "kinetic_energy_and_motion": "O 99%"}, {"frequency_cm-1": 489, "symmetry": "Ag", "allowed_in": "Raman", "gruneisen_parameter": 1.08, "slope_cm-1_per_GPa": 2.7, "kinetic_energy_and_motion": "O 100%"}, {"frequency_cm-1": 500, "symmetry": "B1u", "allowed_in": "infrared", "gruneisen_parameter": 0.81, "slope_cm-1_per_GPa": 2.1, "kinetic_energy_and_motion": "O 98%"}, {"frequency_cm-1": 537, "symmetry": "Au", "allowed_in": "neither Raman nor infrared", "gruneisen_parameter": 2.59, "slope_cm-1_per_GPa": 7.1, "kinetic_energy_and_motion": "O 96%; stretches Ga–O"}, {"frequency_cm-1": 537, "symmetry": "B2u", "allowed_in": "infrared", "gruneisen_parameter": 2.14, "slope_cm-1_per_GPa": 5.9, "kinetic_energy_and_motion": "O 97%; stretches Ga–O"}, {"frequency_cm-1": 539, "symmetry": "B2g", "allowed_in": "Raman", "gruneisen_parameter": 0.94, "slope_cm-1_per_GPa": 2.6, "kinetic_energy_and_motion": "O 100%"}, {"frequency_cm-1": 545, "symmetry": "B3u", "allowed_in": "infrared", "gruneisen_parameter": 1.28, "slope_cm-1_per_GPa": 3.5, "kinetic_energy_and_motion": "O 91%"}, {"frequency_cm-1": 561, "symmetry": "B3u", "allowed_in": "infrared", "gruneisen_parameter": 1.51, "slope_cm-1_per_GPa": 4.3, "kinetic_energy_and_motion": "O 95%; stretches Ga–O"}, {"frequency_cm-1": 563, "symmetry": "Au", "allowed_in": "neither Raman nor infrared", "gruneisen_parameter": 2.08, "slope_cm-1_per_GPa": 6.0, "kinetic_energy_and_motion": "O 98%; stretches Ga–O"}, {"frequency_cm-1": 578, "symmetry": "B2u", "allowed_in": "infrared", "gruneisen_parameter": 2.14, "slope_cm-1_per_GPa": 6.3, "kinetic_energy_and_motion": "O 98%; stretches Ga–O"}, {"frequency_cm-1": 590, "symmetry": "B1u", "allowed_in": "infrared", "gruneisen_parameter": 1.74, "slope_cm-1_per_GPa": 5.2, "kinetic_energy_and_motion": "O 98%; stretches Ga–O"}, {"frequency_cm-1": 623, "symmetry": "B1g", "allowed_in": "Raman", "gruneisen_parameter": 1.73, "slope_cm-1_per_GPa": 5.5, "kinetic_energy_and_motion": "O 98%; stretches Ga–O"}, {"frequency_cm-1": 649, "symmetry": "B2g", "allowed_in": "Raman", "gruneisen_parameter": 1.66, "slope_cm-1_per_GPa": 5.5, "kinetic_energy_and_motion": "O 100%; stretches Ga–O"}, {"frequency_cm-1": 678, "symmetry": "B3g", "allowed_in": "Raman", "gruneisen_parameter": 1.76, "slope_cm-1_per_GPa": 6.1, "kinetic_energy_and_motion": "O 100%; stretches Ga–O"}], "bulk_modulus_GPa": 196, "percent_change_of_axes_for_1_percent_of_volume": {"a": 0.37, "b": 0.34, "c": 0.29}}, "structure": {"cell": {"a": 5.539, "b": 7.614, "c": 5.322}, "sites": [["Gd", "4c", 0.0603, 0.25, 0.4847], ["Ga", "4a", 0, 0, 0], ["O", "4c", 0.4716, 0.25, 0.5964], ["O", "8d", 0.2009, 0.5502, 0.7003]], "relaxed_in": "r²SCAN", "starting_structure": "a calculated one from the Materials Project"}, "ground_state": {"method": "r²SCAN", "program": "dft", "energy_above_hull_meV_per_atom": 24, "magnetic_order": "antiferromagnetic"}, "notes_on_the_results": {"notes": ["A separate calculation of its harmonic spectrum, by frozen waves, found no imaginary mode at its own wavevectors.", "The remaining notes are on the crystal's structure and ground state.", "Learned potentials relaxed some other structures of this formula and put them higher, and DFT didn't calculate them, so one may still be lower."]}, "run_times": {"this_property": ["r²SCAN relaxation in a fixed cell, 6 runs (20 atoms, 200 k-points, spin-polarised): from 24 s (1 step) to 62 s (4 steps) on 16 vCPUs (AMD EPYC), summing to 5.2 min.", "r²SCAN finite-difference Γ-point phonons with their ground state, 3 runs (20 atoms, 36 k-points, spin-polarised): 8.0 to 8.5 min each on 16 vCPUs (AMD EPYC), summing to 25 min.", "Together these used 8.0 vCPU-hours."]}}